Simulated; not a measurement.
{"material": "MoSiGeN₄ (N–Ge–N–Mo–N–Si–N from the bottom) on MoSi₂N₄, parallel", "series": ["One layer on MoSi₂N₄, parallel, on a common lattice: the upper layer changes", "MoSiGeN₄ (N–Ge–N–Mo–N–Si–N from the bottom) on one layer, parallel, on a common lattice: the lower layer changes"], "method": "Plane-wave PAW DFT in VASP, with static nuclei and a dipole correction, for a free-standing stack. It's relaxed in r²SCAN+rVV10 at 550 eV and 15×15 k-points, and again in each of rev-vdW-DF2, optB86b-vdW and LDA, on that method's own lattice. The layers are strained to one lattice, at which their tensions cancel, so there is no moiré. HSE06-D3(BJ) gives single points on the r²SCAN+rVV10 structures, at 450 eV and 6×6 k-points. Levels are generalised Kohn–Sham ones, on the mesh and the lines of symmetry, or for HSE06 on its mesh and at the main method's edges and valleys. Spin–orbit coupling is left out unless it's named, and starts with spin were tried in r²SCAN+rVV10. Each layer's type of structure is assumed, and it may never have been made in that form. The whole upper layer is shifted along the cell's long diagonal, and at each shift only its mean place in the plane is held. Each stacking keeps its symmetry, which in the hollows is threefold. Barriers and stresses are read from a Fourier series through those energies and slopes. Real bilayers switch by moving their walls, so the barrier gives no coercive field. The FFT grids are set by hand, so that compared runs share them, and VASP warns wherever one is under its accurate size.", "definitions": "In the eclipsed stacking the facing anions lie over each other, and the hollow ones are a third and two thirds of the cell's long diagonal from it. A stacking's letters are its planes' sites from the bottom, with capitals for the anions and a space between layers. Two layers are parallel if the sites run the same way from the first plane of each to its second. The binding energy is against the layers alone on the same lattice, per area of one interface, and a spacing is between the facing planes of atoms. The potential's step is the electrostatic potential in the vacuum above less that below, and so is positive where the dipole points up. An electron's vacuum level is that much higher below than above. The polarisation is the dipole per area, which is ε₀ times the step. The moved electrons are those that cross the middle of a gap as the layers are put together.", "known_errors": ["Against measurements, r²SCAN+rVV10's mean absolute error, as a share of their mean, is 16% for the steps of BN's and four dichalcogenides' parallel stacks of 2 to 6 layers (chiefly Wang et al., arXiv:2108.07659, and Cao et al., arXiv:2407.20303; 14 values, mostly too low; 18% in changes between like cases, with 13 of 16 the right way; mark met); 2.8% for a BN bilayer's steps up to 1.7 GPa (arXiv:2609.30491; 5 values, mostly too high; 13% in changes between like cases, with 10 of 10 the right way; mark met); 6% for the splittings at K between the layers of WSe₂ (2 values; 36% in changes between like cases, with 1 of 1 the right way; mark met); 7% for bilayers' shear modes (10 values, mostly too low; 29% in changes between like cases, with 4 of 4 the right way; mark met); 6% for their breathing modes (7 values, mostly too low; 48% in changes between like cases, with 5 of 5 the right way; mark met); 51% for a shear wall's width in WS₂ (Weston et al., arXiv:1911.12664, who don't define it; 1 value, too high; mark missed); 0.3% for hexagonal layers' lattice constants, against their bulk crystals' (11 values, mostly too high; 2.2% in changes between like cases, with 53 of 53 the right way; mark met); 1.6% for the distances between layers' middles, against their bulk crystals' (13 values, mostly too high; 3.4% in changes between like cases, with 67 of 67 the right way; mark met). The marks are our own, and were set beforehand.", "Barriers and binding energies weren't checked against measurements. In an early sample of these bilayers, the bridge's energy differs from the RPA's by 6% (40 cases, and 30% at worst) in r²SCAN+rVV10, and by 77% (40 cases, mostly above, and 124% at worst) in HSE06-D3(BJ). Neither the RPA nor HSE06-D3(BJ) has its own spacings, on which that energy depends steeply.", "The LDA has no long-range dispersion. Its binding energies in an early sample of bilayers differ from r²SCAN+rVV10's by 34% (144 cases, mostly below, and 50% at worst).", "In an early sample, Quantum ESPRESSO differs from VASP by 7% (47 cases, mostly below, and at worst −9.9 against +1.9 mV) in the step, and 11% (56 cases, mostly below, and 18% at worst) in the bridge's energy. Each such percentage is the sum of the differences' sizes over the sum of the values'. A later case can differ by more than the sample's worst.", "A Janus layer's own step differs between the codes through Quantum ESPRESSO's potentials, which were made for PBE. In one MoSSe layer its step is 11% under VASP's with PseudoDojo's and 5% over with SG15's, while harder potentials move VASP's by under 2%.", "Band edges and gaps weren't checked against measurements. These methods' gaps, HSE06's included, are usually under a free layer's quasiparticle gap."], "layers_from_the_bottom": [{"layer": "MoSi₂N₄", "structure": "of MoSi₂N₄'s type", "r²SCAN+rVV10": {"own_lattice_constant_A": 2.891, "strain_percent": 0.85, "size_of_its_own_step_V": 0.0}}, {"layer": "MoSiGeN₄ (N–Ge–N–Mo–N–Si–N from the bottom)", "structure": "of MoSi₂N₄'s type", "r²SCAN+rVV10": {"own_lattice_constant_A": 2.942, "strain_percent": -0.91, "size_of_its_own_step_V": 0.579}}], "symmetry": "The two hollow stackings aren't related by symmetry, so they can differ in energy, and their dipoles needn't be opposite.", "lattice_constant_A": {"r²SCAN+rVV10": 2.915, "rev-vdW-DF2": 2.928, "optB86b-vdW": 2.927, "LDA": 2.902}, "binding_energy_in_the_lower_hollow_meV_per_A2": {"r²SCAN+rVV10": 26.99, "LDA": 9.63}, "stackings": {"first hollow": {"sites": "AbBcBbA BcCaCcB", "spacing_A": {"r²SCAN+rVV10": 2.905, "rev-vdW-DF2": 2.924, "optB86b-vdW": 2.91, "LDA": 2.904}, "potential's_step_mV": {"r²SCAN+rVV10": 709.4, "rev-vdW-DF2": 698.8, "optB86b-vdW": 696.6, "LDA": 701.9, "HSE06-D3(BJ)": 724.3}, "upward_force_left_on_the_upper_layer_eV_per_A_per_cell": {"HSE06-D3(BJ)": -0.064}, "electrons_moved_up_1e12_per_cm2": {"r²SCAN+rVV10": [-2.46]}, "shear_mode_of_rigid_layers_per_cm": {"r²SCAN+rVV10": 19.2, "rev-vdW-DF2": 17.8, "optB86b-vdW": 18.2, "LDA": 17.8}, "breathing_mode_of_rigid_layers_per_cm": {"r²SCAN+rVV10": 33.1, "rev-vdW-DF2": 30.7, "optB86b-vdW": 31.4, "LDA": 27.3}, "gap_eV": {"r²SCAN+rVV10": 0.989, "rev-vdW-DF2": 0.852, "rev-vdW-DF2 with spin–orbit coupling": 0.849, "optB86b-vdW": 0.859, "LDA": 0.839, "HSE06": 1.429}, "valence_and_conduction_edges_against_the_vacuum_above_eV": {"r²SCAN+rVV10": [-4.668, -3.679], "rev-vdW-DF2": [-4.794, -3.942], "rev-vdW-DF2 with spin–orbit coupling": [-4.795, -3.946], "optB86b-vdW": [-4.757, -3.899], "LDA": [-4.76, -3.921], "HSE06": [-5.053, -3.625]}, "their_places": {"r²SCAN+rVV10": ["Γ, with 99% and 1% on the layers from the bottom", "K, with 0% and 100% on the layers from the bottom"], "rev-vdW-DF2 with spin–orbit coupling": ["Γ, with 98% and 2% on the layers from the bottom", "K, with 0% and 100% on the layers from the bottom"], "HSE06": ["Γ, with 99% and 1% on the layers from the bottom", "K, with 0% and 100% on the layers from the bottom"]}}, "second hollow": {"sites": "AbBcBbA CaAbAaC", "energy_over_the_first_hollow_meV_per_cell": {"r²SCAN+rVV10": 4.1, "rev-vdW-DF2": 4.66, "optB86b-vdW": 4.73, "LDA": 5.38, "HSE06-D3(BJ)": 8.44}, "spacing_A": {"r²SCAN+rVV10": 2.939, "rev-vdW-DF2": 2.961, "optB86b-vdW": 2.948, "LDA": 2.952}, "potential's_step_mV": {"r²SCAN+rVV10": 485.9, "rev-vdW-DF2": 484.7, "optB86b-vdW": 476.7, "LDA": 473.7, "HSE06-D3(BJ)": 503.6}, "upward_force_left_on_the_upper_layer_eV_per_A_per_cell": {"HSE06-D3(BJ)": -0.057}, "electrons_moved_up_1e12_per_cm2": {"r²SCAN+rVV10": [1.83]}, "shear_mode_of_rigid_layers_per_cm": {"r²SCAN+rVV10": 17.5, "rev-vdW-DF2": 15.9, "optB86b-vdW": 16.2, "LDA": 15.4}, "breathing_mode_of_rigid_layers_per_cm": {"r²SCAN+rVV10": 32.8, "rev-vdW-DF2": 30.6, "optB86b-vdW": 31.2, "LDA": 26.9}, "gap_eV": {"r²SCAN+rVV10": 1.211, "rev-vdW-DF2": 1.065, "rev-vdW-DF2 with spin–orbit coupling": 1.061, "optB86b-vdW": 1.077, "LDA": 1.065, "HSE06": 1.65}, "valence_and_conduction_edges_against_the_vacuum_above_eV": {"r²SCAN+rVV10": [-4.891, -3.679], "rev-vdW-DF2": [-5.006, -3.942], "rev-vdW-DF2 with spin–orbit coupling": [-5.007, -3.946], "optB86b-vdW": [-4.975, -3.899], "LDA": [-4.986, -3.921], "HSE06": [-5.274, -3.625]}, "their_places": {"r²SCAN+rVV10": ["Γ, with 98% and 2% on the layers from the bottom", "K, with 0% and 100% on the layers from the bottom"], "rev-vdW-DF2 with spin–orbit coupling": ["Γ, with 98% and 2% on the layers from the bottom", "K, with 0% and 100% on the layers from the bottom"], "HSE06": ["Γ, with 98% and 2% on the layers from the bottom", "K, with 0% and 100% on the layers from the bottom"]}}, "bridge": {"sites": "midway between the hollows", "energy_over_the_first_hollow_meV_per_cell": {"r²SCAN+rVV10": 15.76, "LDA": 13.36, "HSE06-D3(BJ)": 22.58}, "spacing_A": {"r²SCAN+rVV10": 3.011, "LDA": 3.035}, "potential's_step_mV": {"r²SCAN+rVV10": 585.0, "LDA": 570.9, "HSE06-D3(BJ)": 600.4}, "upward_force_left_on_the_upper_layer_eV_per_A_per_cell": {"HSE06-D3(BJ)": -0.059}}, "eclipsed": {"sites": "AbBcBbA AbBcBbA", "energy_over_the_first_hollow_meV_per_cell": {"r²SCAN+rVV10": 70.03, "rev-vdW-DF2": 58.95, "optB86b-vdW": 61.67, "LDA": 46.35, "HSE06-D3(BJ)": 94.41}, "spacing_A": {"r²SCAN+rVV10": 3.43, "rev-vdW-DF2": 3.434, "optB86b-vdW": 3.415, "LDA": 3.567}, "potential's_step_mV": {"r²SCAN+rVV10": 570.6, "rev-vdW-DF2": 559.9, "optB86b-vdW": 554.6, "LDA": 555.2, "HSE06-D3(BJ)": 585.5}, "upward_force_left_on_the_upper_layer_eV_per_A_per_cell": {"HSE06-D3(BJ)": -0.055}}}, "sliding_between_the_hollows": {"change_in_the_step_from_the_first_to_the_second_mV": {"r²SCAN+rVV10": -223.5, "rev-vdW-DF2": -214.1, "optB86b-vdW": -219.9, "LDA": -228.1, "HSE06-D3(BJ)": -220.7}, "half_the_change_in_polarisation_pC_per_m": {"r²SCAN+rVV10": 0.989, "rev-vdW-DF2": 0.948, "optB86b-vdW": 0.974, "LDA": 1.01, "HSE06-D3(BJ)": 0.977}, "methods_agree_on_that_change's_sign": "yes", "methods_agree_on_the_lower_hollow": "yes", "barrier_from_the_lower_hollow_meV_per_cell": {"r²SCAN+rVV10": 15.8, "LDA": 13.48}, "barrier_from_the_lower_hollow_meV_per_A2": {"r²SCAN+rVV10": 2.146, "LDA": 1.849}, "barrier_from_the_higher_hollow_meV_per_cell": {"r²SCAN+rVV10": 11.7, "LDA": 8.1}, "largest_shear_stress_out_of_the_lower_hollow_MPa": {"r²SCAN+rVV10": 612.0, "rev-vdW-DF2": 538.0, "optB86b-vdW": 558.0, "LDA": 530.0}}, "r²SCAN+rVV10_along_the_long_diagonal": {"shift_from_the_eclipsed_stacking_A": [0.0, 0.842, 1.683, 2.104, 2.525, 2.946, 3.366, 4.208], "energy_meV_per_cell": [70.03, 42.4, 0.0, 8.31, 15.76, 10.92, 4.1, 43.0], "spacing_A": [3.43, 3.192, 2.905, 2.957, 3.011, 2.976, 2.939, 3.198], "potential's_step_mV": [570.6, 595.6, 709.4, 663.2, 585.0, 518.1, 485.9, 553.4]}, "r²SCAN+rVV10_structure_in_the_first_hollow": {"cell_A": [[2.5248, -1.4577, 0.0], [2.5248, 1.4577, 0.0], [0.0, 0.0, 32.0]], "fractional_positions": {"N": "0.0000 0.0000 0.2342; 0.3333 0.3333 0.3037; 0.3333 0.3333 0.3811; 0.0000 0.0000 0.4504; 0.3333 0.3333 0.5412; 0.6667 0.6667 0.6190; 0.6667 0.6667 0.6964; 0.3333 0.3333 0.7658", "Si": "0.3333 0.3333 0.2494; 0.3333 0.3333 0.4354; 0.6667 0.6667 0.7506", "Mo": "0.6667 0.6667 0.3424; 0.0000 0.0000 0.6576", "Ge": "0.6667 0.6667 0.5613"}}, "run_times": ["r²SCAN+rVV10 relaxation in VASP, 15 runs (7 to 14 atoms): 112 to 1,273 s each on 16 vCPUs (AMD EPYC, Intel Xeon).", "r²SCAN+rVV10 relaxation in VASP, 6 runs (14 atoms): 868 to 2,173 s each on 32 vCPUs (AMD EPYC).", "r²SCAN+rVV10 single point and bands in VASP, 2 runs (14 atoms): 350 to 393 s each on 32 vCPUs (AMD EPYC).", "r²SCAN+rVV10 single points in VASP, 2 runs (14 atoms): 1,323 to 1,541 s each on 16 vCPUs (AMD EPYC).", "rev-vdW-DF2 relaxation in VASP, 6 runs (7 atoms): 80 to 372 s each on 8 vCPUs (AMD EPYC, Intel Xeon).", "rev-vdW-DF2 relaxation in VASP, 12 runs (7 to 14 atoms): 178 to 746 s each on 16 vCPUs (AMD EPYC, Intel Xeon).", "rev-vdW-DF2 single point and bands in VASP, 2 runs (14 atoms): 149 to 218 s each on 32 vCPUs (AMD EPYC).", "rev-vdW-DF2 single point and bands with spin–orbit coupling in VASP, 2 runs (14 atoms): 1,055 to 1,122 s each on 32 vCPUs (Intel Xeon).", "rev-vdW-DF2 single points in VASP, 2 runs (14 atoms): 464 to 1,061 s each on 16 vCPUs (AMD EPYC).", "optB86b-vdW relaxation in VASP, 6 runs (7 atoms): 83 to 383 s each on 8 vCPUs (AMD EPYC, Intel Xeon).", "optB86b-vdW relaxation in VASP, 12 runs (7 to 14 atoms): 184 to 1,177 s each on 16 vCPUs (AMD EPYC, Intel Xeon).", "optB86b-vdW single point and bands in VASP, 2 runs (14 atoms): 179 to 214 s each on 32 vCPUs (AMD EPYC).", "optB86b-vdW single points in VASP, 2 runs (14 atoms): 666 to 738 s each on 16 vCPUs (AMD EPYC).", "LDA relaxation in VASP, 6 runs (7 atoms): 63 to 186 s each on 8 vCPUs (AMD EPYC, Intel Xeon).", "LDA relaxation in VASP, 12 runs (7 to 14 atoms): 165 to 1,669 s each on 16 vCPUs (AMD EPYC, Intel Xeon).", "LDA single point and bands in VASP, 2 runs (14 atoms): 97 to 225 s each on 32 vCPUs (AMD EPYC, Intel Xeon).", "LDA single points in VASP, 2 runs (14 atoms): 597 to 873 s each on 16 vCPUs (AMD EPYC).", "HSE06-D3(BJ) single point in VASP, 4 runs (14 atoms): 946 to 1,510 s each on 32 vCPUs (AMD EPYC, Intel Xeon).", "r²SCAN+rVV10 single points with spin in VASP, 2 runs (14 atoms): 1,067 to 1,204 s each on 16 vCPUs (Intel Xeon).", "r²SCAN+rVV10 single points of the layers, together and alone, in VASP, 2 runs (14 atoms): 491 to 503 s each on 16 vCPUs (AMD EPYC)."]}